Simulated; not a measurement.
{"formula": "ZnSbN", "space_group": "Cm", "property": "Raman spectrum", "method": {"name": "harmonic modes at Γ, from force constants by displacements in r²SCAN+rVV10", "program": "The DFT code, with our own scripts for the modes and their symmetries", "known_error": "In our tests on 8 metals, half of 23 measured Raman lines were met within 2.1%, but three were 13 to 15% off."}, "notes": ["Only a few kinds of bond are examined in naming a mode's motion, so it may also stretch others.", "The lines' areas aren't calculated.", "The k-points can move a metal's low modes far: in our tests a denser mesh raised one by half in one metal, and made a large imaginary one real in another.", "Wavevectors q are in the reciprocal axes of the conventional cell.", "The values leave out spin–orbit coupling."], "caution": "Some of these results are doubtful; see the notes after them.", "values": {"lines_allowed_by_symmetry": 15, "strongest_line_cm-1": null, "strongest_line_percent_of_area": null, "strongest_line_efficiency_1e-9_per_cm_per_sr": null, "total_efficiency_1e-9_per_cm_per_sr": null, "lines": [{"frequency_cm-1": 23, "symmetry": "A″", "kinetic_energy_and_motion": "N 93%; shifts N₂ groups"}, {"frequency_cm-1": 41, "symmetry": "A′", "kinetic_energy_and_motion": "N 93%; shifts N₂ groups"}, {"frequency_cm-1": 51, "symmetry": "A′", "kinetic_energy_and_motion": "N 98%; turns N₂ groups"}, {"frequency_cm-1": 54, "symmetry": "A″", "kinetic_energy_and_motion": "Sb 83%, Zn 16%"}, {"frequency_cm-1": 65, "symmetry": "A′", "kinetic_energy_and_motion": "Sb 86%"}, {"frequency_cm-1": 79, "symmetry": "A′", "kinetic_energy_and_motion": "N 94%; shifts N₂ groups"}, {"frequency_cm-1": 88, "symmetry": "A″", "kinetic_energy_and_motion": "Zn 64%, Sb 34%; stretches Zn–Sb"}, {"frequency_cm-1": 91, "symmetry": "A″", "kinetic_energy_and_motion": "N 98%; turns N₂ groups"}, {"frequency_cm-1": 99, "symmetry": "A″", "kinetic_energy_and_motion": "Zn 83%, Sb 16%; stretches Zn–Sb"}, {"frequency_cm-1": 132, "symmetry": "A′", "kinetic_energy_and_motion": "Sb 90%; stretches Zn–Sb"}, {"frequency_cm-1": 158, "symmetry": "A′", "kinetic_energy_and_motion": "Zn 65%, Sb 35%; stretches Zn–Sb"}, {"frequency_cm-1": 159, "symmetry": "A′", "kinetic_energy_and_motion": "Zn 91%; stretches Zn–Sb"}, {"frequency_cm-1": 182, "symmetry": "A′", "kinetic_energy_and_motion": "Zn 64%, Sb 36%; stretches Zn–Sb"}, {"frequency_cm-1": 206, "symmetry": "A′", "kinetic_energy_and_motion": "Zn 86%; stretches Zn–Sb"}, {"frequency_cm-1": 2391, "symmetry": "A′", "kinetic_energy_and_motion": "N 100%; stretches N–N"}], "optical_modes_by_where_symmetry_allows_them": {"Raman and infrared": "10A′ + 5A″"}}, "structure": {"cell": {"a": 7.867, "b": 3.276, "c": 11.112, "beta": 102.21}, "sites": [["Zn", "2a", 0, 0, 0], ["Zn", "2a", 0.3201, 0, 0.1228], ["Sb", "2a", 0.0753, 0, 0.2567], ["Sb", "2a", 0.2448, 0, 0.866], ["N", "2a", 0.3814, 0, 0.5637], ["N", "2a", 0.5163, 0, 0.5523]], "relaxed_in": "r²SCAN+rVV10", "starting_structure": "a calculated one from the Alexandria database"}, "ground_state": {"method": "r²SCAN+rVV10", "program": "dft", "energy_above_hull_meV_per_atom": 110, "magnetic_order": "none"}, "notes_on_the_results": {"notes": ["In r²SCAN+rVV10 the crystal has no gap, so any laser would be in resonance.", "Its harmonic spectrum, by frozen waves, has a mode of 50i cm⁻¹ at the zone-boundary point q = (1, 0, 0), so the crystal may distort at 0 K, and all of this is for the undistorted structure.", "The remaining notes are on the crystal's structure and ground state.", "The crystal's relaxation moved far from the starting structure."]}, "run_times": {"this_property": ["r²SCAN+rVV10 finite-difference Γ-point phonons with their ground state (6 atoms, 768 k-points): 9.1 min on 16 vCPUs (Intel Xeon)."]}}